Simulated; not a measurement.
{"formula": "CrF3", "space_group": "Pm-3m", "property": "magnetic ordering temperature, exchange couplings and magnons", "method": {"name": "r²SCAN+U (U = 1 eV on Cr) fit to collinear orders' energies, with a classical Monte Carlo", "program": "The DFT code and UppASD 6.0.2", "known_error": "On oxides and fluorides with a U it was mostly too low, and came within a quarter of the measured ordering temperature for 7 of 9 in our first test but only 1 of 11 in a second, where it gave 0.1 to 2 times the measured one, and it was far too high for a ferromagnetic iodide."}, "notes": ["The couplings are from the energies of collinear orders, with the relaxed crystal held. 14 runs were made, in cells of up to 16 atoms. The k-meshes have 36 to 125 points.", "The magnons are from linear spin-wave theory without anisotropy.", "The Curie–Weiss temperature is much rougher than an ordering temperature, and can have the wrong sign where couplings compete.", "A coupling's neighbours are the number of such pairs that an atom of its first site has, on average.", "With the same couplings, quantum spins S would have mean-field and Curie–Weiss temperatures (S + 1)/S times as large as these classical ones.", "With a U the couplings and magnons may still be too strong. Classical spins order too low, which can hide that in the temperature.", "The remaining notes are on the crystal's structure and ground state.", "In our tests on five chlorides and bromides, the gap in r²SCAN with a U was up to 1.5 eV too narrow. We have tested no fluoride, whose gap may be several eV too narrow.", "r²SCAN+U can choose the wrong magnetic order, or give one to a crystal that really has none."], "structure": {"cell": {"a": 3.811}, "sites": [["Cr", "1a", 0, 0, 0], ["F", "3d", 0.5, 0, 0]], "relaxed_in": "r²SCAN+U (U = 1 eV on Cr)", "starting_structure": "a calculated one from the Alexandria database"}, "values": {"neel_temperature_K": 163, "mean_field_temperature_K": 227, "curie_weiss_temperature_K": -237, "model_keeps_the_order": true, "magnon_bandwidth_meV": 39, "fastest_magnon_speed_km_per_s": 13, "mean_spins_with_what_they_induce_μB": {"Cr": 3.0}, "chief_couplings": [{"pair": "Cr–Cr", "distance_Å": 3.81, "neighbours": 6, "spins": "opposed", "J_meV": -10.0}, {"pair": "Cr–Cr", "distance_Å": 5.39, "neighbours": 12, "spins": "parallel", "J_meV": -0.06}, {"pair": "Cr–Cr", "distance_Å": 7.62, "neighbours": 6, "spins": "parallel", "J_meV": -0.08}]}, "measured": ["Measured on CrF3 (R-3c): Curie-Weiss temperature -124 K.", "Measured on CrF3 (VF3 type, R-3c): Néel temperature 69.8 K (canted antiferromagnet)."], "ground_state": {"method": "r²SCAN+U", "program": "dft", "energy_above_hull_meV_per_atom": 34, "magnetic_order": "antiferromagnetic"}, "notes_on_the_results": {"notes": ["They are fitted to E = −Σ J e·e over pairs of unit vectors, so a positive J favours parallel spins. There are 4 couplings, out to 7.6 Å, which take in those of longer bonds. Of the couplings, 1 is too small to tell from none, and taken as none. The fit misses the energies by 0.03 meV per spin, where those energies span 60 meV per spin.", "All of one atom's couplings add up to: Cr +58.8 meV. In such a sum each counts as positive where it favours this order. In the model, parallel spins lie 60 meV per spin above this order, with the structure held.", "In the model this order is stable against every small turn, so no spiral, canting or other order lies lower.", "The remaining notes are on the crystal's structure and ground state.", "The crystal lies 34 meV per atom above another structure of this formula, a measured one (COD 2102652) in space group R-3c."]}, "run_times": {"this_property": ["r²SCAN+U single point, 14 runs (spin-polarised): from 6 s (8 atoms, 5×5×5 k-mesh) to 25 s (16 atoms, 48 k-points) on 4 vCPUs, summing to 2.5 min.", "UppASD, classical Heisenberg Monte Carlo temperature scan with the model's ground state and spin waves (2 spins and 24 couplings per cell, supercells of some thousands of spins): 15 s on 16 vCPUs (Intel Xeon).", "Together these used 14 vCPU-minutes."]}}